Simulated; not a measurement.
{"formula": "Ce3Sn7", "space_group": "Cmmm", "property": "Mössbauer parameters", "of": {"nucleus": "119Sn"}, "method": {"name": "r²SCAN", "program": "dft", "known_error": "These runs use the DFT code's usual PAW data, as the ground state did."}, "notes": ["The parameters are for atoms at rest. Velocities are for the γ ray of 23.87 keV. The splitting has the sign of eQVzz, for the excited level's tabulated quadrupole moment Q of −132 mb (Stone, IAEA, INDC(NDS)-0833, 2021). A site's number counts its element's sites in the structure's order.", "The hyperfine field rests on the calculated magnetic order, leaves out its orbital and dipolar parts, and isn't given as a value. At Sb in Pd₂MnSb it was 15% too large (Phys. Rev. C 13, OSTI 7362589).", "The isomer shift is against CaSnO₃ or SnO₂, from the density at the nucleus by a straight line that is fitted to the measured shifts of 27 sites. How well it ranks similar crystals hasn't been tested.", "Spin–orbit coupling is left out, which can move the gradients at and beside Ce and Sn. In our tests it moved some heavy elements' by next to nothing, and Bi's in Bi₂Se₃ by over half.", "The gradients are those of the magnetic state, whose order, uneven filling of the orbitals or slight distortion can give a site a gradient or an asymmetry that the structure's symmetry forbids.", "The remaining notes are on the crystal's structure and ground state.", "r²SCAN leaves the 4f electron of trivalent Ce at the Fermi level, which can make an insulator a metal. A partly filled 4f shell has several states in r²SCAN, and a calculation can end in one that is up to 0.1 eV per atom above the lowest.", "r²SCAN can give a metal moments that are too large, or that the real one lacks, and can choose the wrong order."], "caution": "The crystal's structure or ground state is in some doubt; see the notes after the results.", "values": {"sites": {"Sn1": {"isomer_shift_mm_per_s": 2.48, "quadrupole_splitting_mm_per_s": -1.82, "Vzz_1e21_V_per_m2": 22.0, "asymmetry": 0.01, "Vzz_axis": "along b", "contact_hyperfine_field_T": null}, "Sn2": {"isomer_shift_mm_per_s": 2.32, "quadrupole_splitting_mm_per_s": -1.79, "Vzz_1e21_V_per_m2": 21.2, "asymmetry": 0.36, "Vzz_axis": "along c", "contact_hyperfine_field_T": null}, "Sn3": {"isomer_shift_mm_per_s": 2.31, "quadrupole_splitting_mm_per_s": -1.66, "Vzz_1e21_V_per_m2": 19.6, "asymmetry": 0.37, "Vzz_axis": "along a", "contact_hyperfine_field_T": null}, "Sn4": {"isomer_shift_mm_per_s": 2.21, "quadrupole_splitting_mm_per_s": 1.78, "Vzz_1e21_V_per_m2": -19.5, "asymmetry": 0.8, "Vzz_axis": "along c", "contact_hyperfine_field_T": null}}, "mean_isomer_shift_mm_per_s": 2.31}, "structure": {"cell": {"a": 4.554, "b": 26.01, "c": 4.639}, "sites": [["Ce", "2a", 0, 0, 0], ["Ce", "4i", 0, 0.183, 0], ["Sn", "2c", 0.5, 0, 0.5], ["Sn", "4i", 0, 0.4071, 0], ["Sn", "4j", 0, 0.0939, 0.5], ["Sn", "4j", 0, 0.2878, 0.5]], "relaxed_in": "r²SCAN", "starting_structure": "a calculated one from the Materials Project"}, "ground_state": {"method": "r²SCAN", "program": "dft", "energy_above_hull_meV_per_atom": 0, "magnetic_order": "antiferromagnetic", "kind_of_order_is_decided_in_this_method": false}, "notes_on_the_results": {"notes": ["At Sn1 the calculation gives a contact hyperfine field of zero.", "At Sn2 the calculation gives a contact hyperfine field of size 0.5 T.", "At Sn3 the calculation gives a contact hyperfine field of zero.", "At Sn4 the calculation gives a contact hyperfine field of zero.", "The remaining notes are on the crystal's structure and ground state.", "A further run with spin–orbit coupling ended with markedly other moments than the ground state's, which may or may not be the coupling's doing."]}, "run_times": {"this_property": ["r²SCAN single point with electric field gradients (20 atoms, 384 k-points, spin-polarised): 10 min on 16 vCPUs (Intel Xeon).", "r²SCAN single point with electric field gradients on a coarser k-mesh as a check (20 atoms, 180 k-points, spin-polarised): 2.5 min on 16 vCPUs (Intel Xeon).", "Together these used 3.3 vCPU-hours."]}}